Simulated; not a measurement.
{"series": "A film of polar (Pca2₁) Hf₀.₅Zr₀.₅O₂ (111), 6 cation planes thick, at the polar bulk's lattice, between two like electrodes, with 1/2 O added for each outermost cation at the top face", "what_changes": "both electrodes", "about": "These values are gathered from the members' own records, and the series may have further members that aren't given here. A pair of members is compared in the methods that have both. The methods disagree on it if two put it in opposite orders, each by more than any stated margin, and it's otherwise too close to tell if one is within that margin. Signs are counted likewise. A percentage is null where the mean size is within the margin. Agreement between methods doesn't show that they're right.", "quantities": [{"quantity": "the electron barrier at the top electrode, with the polarisation pointing towards it, with HSE06's band edges, in eV", "methods_and_checks": ["Each is a shorted, periodic stack at 0 K, relaxed in r²SCAN+rVV10 in VASP from one domain, with interfaces that the learned potential PET-MAD proposed. The other methods are single points on that structure. The electrodes are strained onto the film, by amounts and in cells that can differ between members. An alloy is one ordered arrangement. A stack with an electrode of pure Fe, Co or Ni has collinear spin, and any other has no spin, even if it's magnetic. A barrier is the distance from the Fermi level to the film's band edge, extrapolated to its outermost cations along the straight line of the electrostatic potential at its middle's atoms, whose slope is the field. In a polar (001) fluorite that line is fitted with a tail from each face, which falls to 31% a plane, so its field is the one that the middle would have without the faces' distortions. The values with HSE06's edges are r²SCAN+rVV10's, moved by HSE06's shift of the edge in the film's bulk, so for one bulk their changes are r²SCAN+rVV10's own. These ideal interfaces miss our marks against measured ones, which are rough, oxidised and full of defects. Our 52 barriers with HSE06's edges are a mean of 0.6 eV (28%) off, counting three that we couldn't calculate as wholly wrong, and their changes between electrodes 0.47 eV (94%), with 71% of signs right. In GaN the Fermi level always came out too near the valence band, by up to 1.2 eV. In our own tests, HSE06 in the whole stack differed from its edges alone by a mean of 0.15 eV, and by up to 0.7 (25%). An electrode twice as thick moved two stacks' barriers by up to 0.07 eV (3%), and Quantum ESPRESSO matched VASP's PBEsol barriers to a mean of 0.01 eV (under 1%). Faces of nearly the same energy can have very different barriers, and the search can miss a lower one. Between HfO₂, Hf₀.₅Zr₀.₅O₂ and ZrO₂ on one electrode, beyond the usual shift between those films, 30% of the barriers differed by over 0.25 eV (14% of their mean), and the worst by 2.5 eV, which can reverse the change on switching. So such a difference may come from the face that was found, and not from the film or electrode."], "members": [{"member": "Ir(111)", "note": "Its cell has 45 Å², with an electrode strained by up to 2%.", "HSE06's edges on r²SCAN+rVV10's line-up": 3.06}, {"member": "Pt(111)", "note": "Its cell has 45 Å², with an electrode strained by up to 3%. The film is reconstructed at the face that the polarisation points towards, which can move a barrier by several tenths of an eV. It has doubts on a distorted electrode and the k-mesh.", "HSE06's edges on r²SCAN+rVV10's line-up": 4.01}, {"member": "Rh(111)", "note": "Its cell has 45 Å², with an electrode strained by up to 3%. The film is reconstructed at the face that the polarisation points towards, which can move a barrier by several tenths of an eV. It has doubts on the k-mesh.", "HSE06's edges on r²SCAN+rVV10's line-up": 3.26}, {"member": "Ru(0001)", "note": "Its cell has 45 Å², with an electrode strained by up to 3%.", "HSE06's edges on r²SCAN+rVV10's line-up": 2.87}]}, {"quantity": "the electron barrier at the top electrode, with the polarisation pointing towards it, in eV", "methods_and_checks": ["Each is a shorted, periodic stack at 0 K, relaxed in r²SCAN+rVV10 in VASP from one domain, with interfaces that the learned potential PET-MAD proposed. The other methods are single points on that structure. The electrodes are strained onto the film, by amounts and in cells that can differ between members. An alloy is one ordered arrangement. A stack with an electrode of pure Fe, Co or Ni has collinear spin, and any other has no spin, even if it's magnetic. A barrier is the distance from the Fermi level to the film's band edge, extrapolated to its outermost cations along the straight line of the electrostatic potential at its middle's atoms, whose slope is the field. In a polar (001) fluorite that line is fitted with a tail from each face, which falls to 31% a plane, so its field is the one that the middle would have without the faces' distortions. These ideal interfaces miss our marks against measured ones, which are rough, oxidised and full of defects. Our 52 barriers with HSE06's edges are a mean of 0.6 eV (28%) off, counting three that we couldn't calculate as wholly wrong, and their changes between electrodes 0.47 eV (94%), with 71% of signs right. In GaN the Fermi level always came out too near the valence band, by up to 1.2 eV. In our own tests, HSE06 in the whole stack differed from its edges alone by a mean of 0.15 eV, and by up to 0.7 (25%). An electrode twice as thick moved two stacks' barriers by up to 0.07 eV (3%), and Quantum ESPRESSO matched VASP's PBEsol barriers to a mean of 0.01 eV (under 1%). Faces of nearly the same energy can have very different barriers, and the search can miss a lower one. Between HfO₂, Hf₀.₅Zr₀.₅O₂ and ZrO₂ on one electrode, beyond the usual shift between those films, 30% of the barriers differed by over 0.25 eV (14% of their mean), and the worst by 2.5 eV, which can reverse the change on switching. So such a difference may come from the face that was found, and not from the film or electrode."], "members": [{"member": "Ir(111)", "note": "Its cell has 45 Å², with an electrode strained by up to 2%.", "r²SCAN+rVV10": 2.64, "PBEsol": 2.28, "LDA": 2.22, "RPBE": 2.35, "TASK": 3.14}, {"member": "Pt(111)", "note": "Its cell has 45 Å², with an electrode strained by up to 3%. The film is reconstructed at the face that the polarisation points towards, which can move a barrier by several tenths of an eV. It has doubts on a distorted electrode and the k-mesh.", "r²SCAN+rVV10": 3.59, "PBEsol": 3.16, "LDA": 3.11, "RPBE": 3.25, "TASK": 4.2}, {"member": "Rh(111)", "note": "Its cell has 45 Å², with an electrode strained by up to 3%. The film is reconstructed at the face that the polarisation points towards, which can move a barrier by several tenths of an eV. It has doubts on the k-mesh.", "r²SCAN+rVV10": 2.84, "PBEsol": 2.48, "LDA": 2.43, "RPBE": 2.56, "TASK": 3.32}, {"member": "Ru(0001)", "note": "Its cell has 45 Å², with an electrode strained by up to 3%.", "r²SCAN+rVV10": 2.44, "PBEsol": 2.11, "LDA": 2.06, "RPBE": 2.19, "TASK": 2.88}], "agreement": {"margin": 0.05, "all methods": {"on_each_member's_sign": {"agree": 4, "disagree": 0}, "on_each_pair's_order": {"agree": 6, "disagree": 0}}, "PBEsol against r²SCAN+rVV10": {"on_each_member's_sign": {"agree": 4, "disagree": 0}, "on_each_pair's_order": {"agree": 6, "disagree": 0}, "mean_difference": -0.37, "mean_absolute_difference_as_percent_of_the_mean_size": 12.9, "mean_absolute_difference_in_changes_between_members_as_percent_of_their_mean_size": 8.2}, "LDA against r²SCAN+rVV10": {"on_each_member's_sign": {"agree": 4, "disagree": 0}, "on_each_pair's_order": {"agree": 6, "disagree": 0}, "mean_difference": -0.422, "mean_absolute_difference_as_percent_of_the_mean_size": 14.7, "mean_absolute_difference_in_changes_between_members_as_percent_of_their_mean_size": 8.5}, "RPBE against r²SCAN+rVV10": {"on_each_member's_sign": {"agree": 4, "disagree": 0}, "on_each_pair's_order": {"agree": 6, "disagree": 0}, "mean_difference": -0.29, "mean_absolute_difference_as_percent_of_the_mean_size": 10.1, "mean_absolute_difference_in_changes_between_members_as_percent_of_their_mean_size": 7.7}, "TASK against r²SCAN+rVV10": {"on_each_member's_sign": {"agree": 4, "disagree": 0}, "on_each_pair's_order": {"agree": 6, "disagree": 0}, "mean_difference": 0.508, "mean_absolute_difference_as_percent_of_the_mean_size": 17.6, "mean_absolute_difference_in_changes_between_members_as_percent_of_their_mean_size": 14.5}}}, {"quantity": "the electron barrier at the top electrode, with the polarisation pointing away from it, with HSE06's band edges, in eV", "methods_and_checks": ["Each is a shorted, periodic stack at 0 K, relaxed in r²SCAN+rVV10 in VASP from one domain, with interfaces that the learned potential PET-MAD proposed. The other methods are single points on that structure. The electrodes are strained onto the film, by amounts and in cells that can differ between members. An alloy is one ordered arrangement. A stack with an electrode of pure Fe, Co or Ni has collinear spin, and any other has no spin, even if it's magnetic. A barrier is the distance from the Fermi level to the film's band edge, extrapolated to its outermost cations along the straight line of the electrostatic potential at its middle's atoms, whose slope is the field. In a polar (001) fluorite that line is fitted with a tail from each face, which falls to 31% a plane, so its field is the one that the middle would have without the faces' distortions. The values with HSE06's edges are r²SCAN+rVV10's, moved by HSE06's shift of the edge in the film's bulk, so for one bulk their changes are r²SCAN+rVV10's own. These ideal interfaces miss our marks against measured ones, which are rough, oxidised and full of defects. Our 52 barriers with HSE06's edges are a mean of 0.6 eV (28%) off, counting three that we couldn't calculate as wholly wrong, and their changes between electrodes 0.47 eV (94%), with 71% of signs right. In GaN the Fermi level always came out too near the valence band, by up to 1.2 eV. In our own tests, HSE06 in the whole stack differed from its edges alone by a mean of 0.15 eV, and by up to 0.7 (25%). An electrode twice as thick moved two stacks' barriers by up to 0.07 eV (3%), and Quantum ESPRESSO matched VASP's PBEsol barriers to a mean of 0.01 eV (under 1%). Faces of nearly the same energy can have very different barriers, and the search can miss a lower one. Between HfO₂, Hf₀.₅Zr₀.₅O₂ and ZrO₂ on one electrode, beyond the usual shift between those films, 30% of the barriers differed by over 0.25 eV (14% of their mean), and the worst by 2.5 eV, which can reverse the change on switching. So such a difference may come from the face that was found, and not from the film or electrode."], "members": [{"member": "Ir(111)", "note": "Its cell has 45 Å², with an electrode strained by up to 2%.", "HSE06's edges on r²SCAN+rVV10's line-up": 3.34}, {"member": "Pt(111)", "note": "Its cell has 45 Å², with an electrode strained by up to 3%. The film is reconstructed at the face that the polarisation points towards, which can move a barrier by several tenths of an eV. It has doubts on a distorted electrode and the k-mesh.", "HSE06's edges on r²SCAN+rVV10's line-up": 3.62}, {"member": "Rh(111)", "note": "Its cell has 45 Å², with an electrode strained by up to 3%. The film is reconstructed at the face that the polarisation points towards, which can move a barrier by several tenths of an eV. It has doubts on the k-mesh.", "HSE06's edges on r²SCAN+rVV10's line-up": 3.08}, {"member": "Ru(0001)", "note": "Its cell has 45 Å², with an electrode strained by up to 3%.", "HSE06's edges on r²SCAN+rVV10's line-up": 2.75}]}, {"quantity": "the electron barrier at the top electrode, with the polarisation pointing away from it, in eV", "methods_and_checks": ["Each is a shorted, periodic stack at 0 K, relaxed in r²SCAN+rVV10 in VASP from one domain, with interfaces that the learned potential PET-MAD proposed. The other methods are single points on that structure. The electrodes are strained onto the film, by amounts and in cells that can differ between members. An alloy is one ordered arrangement. A stack with an electrode of pure Fe, Co or Ni has collinear spin, and any other has no spin, even if it's magnetic. A barrier is the distance from the Fermi level to the film's band edge, extrapolated to its outermost cations along the straight line of the electrostatic potential at its middle's atoms, whose slope is the field. In a polar (001) fluorite that line is fitted with a tail from each face, which falls to 31% a plane, so its field is the one that the middle would have without the faces' distortions. These ideal interfaces miss our marks against measured ones, which are rough, oxidised and full of defects. Our 52 barriers with HSE06's edges are a mean of 0.6 eV (28%) off, counting three that we couldn't calculate as wholly wrong, and their changes between electrodes 0.47 eV (94%), with 71% of signs right. In GaN the Fermi level always came out too near the valence band, by up to 1.2 eV. In our own tests, HSE06 in the whole stack differed from its edges alone by a mean of 0.15 eV, and by up to 0.7 (25%). An electrode twice as thick moved two stacks' barriers by up to 0.07 eV (3%), and Quantum ESPRESSO matched VASP's PBEsol barriers to a mean of 0.01 eV (under 1%). Faces of nearly the same energy can have very different barriers, and the search can miss a lower one. Between HfO₂, Hf₀.₅Zr₀.₅O₂ and ZrO₂ on one electrode, beyond the usual shift between those films, 30% of the barriers differed by over 0.25 eV (14% of their mean), and the worst by 2.5 eV, which can reverse the change on switching. So such a difference may come from the face that was found, and not from the film or electrode."], "members": [{"member": "Ir(111)", "note": "Its cell has 45 Å², with an electrode strained by up to 2%.", "r²SCAN+rVV10": 2.92, "PBEsol": 2.51, "LDA": 2.46, "RPBE": 2.59, "TASK": 3.46}, {"member": "Pt(111)", "note": "Its cell has 45 Å², with an electrode strained by up to 3%. The film is reconstructed at the face that the polarisation points towards, which can move a barrier by several tenths of an eV. It has doubts on a distorted electrode and the k-mesh.", "r²SCAN+rVV10": 3.2, "PBEsol": 2.81, "LDA": 2.76, "RPBE": 2.88, "TASK": 3.76}, {"member": "Rh(111)", "note": "Its cell has 45 Å², with an electrode strained by up to 3%. The film is reconstructed at the face that the polarisation points towards, which can move a barrier by several tenths of an eV. It has doubts on the k-mesh.", "r²SCAN+rVV10": 2.65, "PBEsol": 2.3, "LDA": 2.25, "RPBE": 2.37, "TASK": 3.13}, {"member": "Ru(0001)", "note": "Its cell has 45 Å², with an electrode strained by up to 3%.", "r²SCAN+rVV10": 2.33, "PBEsol": 2.0, "LDA": 1.94, "RPBE": 2.07, "TASK": 2.77}], "agreement": {"margin": 0.05, "all methods": {"on_each_member's_sign": {"agree": 4, "disagree": 0}, "on_each_pair's_order": {"agree": 6, "disagree": 0}}, "PBEsol against r²SCAN+rVV10": {"on_each_member's_sign": {"agree": 4, "disagree": 0}, "on_each_pair's_order": {"agree": 6, "disagree": 0}, "mean_difference": -0.37, "mean_absolute_difference_as_percent_of_the_mean_size": 13.3, "mean_absolute_difference_in_changes_between_members_as_percent_of_their_mean_size": 9.7}, "LDA against r²SCAN+rVV10": {"on_each_member's_sign": {"agree": 4, "disagree": 0}, "on_each_pair's_order": {"agree": 6, "disagree": 0}, "mean_difference": -0.423, "mean_absolute_difference_as_percent_of_the_mean_size": 15.2, "mean_absolute_difference_in_changes_between_members_as_percent_of_their_mean_size": 8.7}, "RPBE against r²SCAN+rVV10": {"on_each_member's_sign": {"agree": 4, "disagree": 0}, "on_each_pair's_order": {"agree": 6, "disagree": 0}, "mean_difference": -0.298, "mean_absolute_difference_as_percent_of_the_mean_size": 10.7, "mean_absolute_difference_in_changes_between_members_as_percent_of_their_mean_size": 8.7}, "TASK against r²SCAN+rVV10": {"on_each_member's_sign": {"agree": 4, "disagree": 0}, "on_each_pair's_order": {"agree": 6, "disagree": 0}, "mean_difference": 0.505, "mean_absolute_difference_as_percent_of_the_mean_size": 18.2, "mean_absolute_difference_in_changes_between_members_as_percent_of_their_mean_size": 14.6}}}, {"quantity": "the upward polarisation in the film's middle, as a share of the bulk's at the same strain, after relaxing from the upward state", "methods_and_checks": ["Each is a shorted, periodic stack at 0 K, relaxed in r²SCAN+rVV10 in VASP from one domain, with interfaces that the learned potential PET-MAD proposed. The other methods are single points on that structure. The electrodes are strained onto the film, by amounts and in cells that can differ between members. An alloy is one ordered arrangement. A stack with an electrode of pure Fe, Co or Ni has collinear spin, and any other has no spin, even if it's magnetic. The barriers' changes on switching also miss our mark. Eight are a mean of 0.7 eV (130%) from measured ones, which is worse than guessing no change. SrRuO₃'s screening length on BaTiO₃ is 2.1 and 3.4 times two measured ones. An electrode twice as thick moved two stacks' changes by 0.05 eV (14 and 10%). Faces of nearly the same energy can have very different barriers, and the search can miss a lower one. Between HfO₂, Hf₀.₅Zr₀.₅O₂ and ZrO₂ on one electrode, beyond the usual shift between those films, 30% of the barriers differed by over 0.25 eV (14% of their mean), and the worst by 2.5 eV, which can reverse the change on switching. So such a difference may come from the face that was found, and not from the film or electrode."], "members": [{"member": "Ir(111)", "note": "Its cell has 45 Å², with an electrode strained by up to 2%.", "r²SCAN+rVV10": 1.19}, {"member": "Pt(111)", "note": "Its cell has 45 Å², with an electrode strained by up to 3%. The film is reconstructed at the face that the polarisation points towards, which can move a barrier by several tenths of an eV. It has doubts on a distorted electrode and the k-mesh.", "r²SCAN+rVV10": 1.41}, {"member": "Rh(111)", "note": "Its cell has 45 Å², with an electrode strained by up to 3%. The film is reconstructed at the face that the polarisation points towards, which can move a barrier by several tenths of an eV. It has doubts on the k-mesh.", "r²SCAN+rVV10": 1.28}, {"member": "Ru(0001)", "note": "Its cell has 45 Å², with an electrode strained by up to 3%.", "r²SCAN+rVV10": 1.22}]}, {"quantity": "the downward polarisation in the film's middle, as a share of the bulk's at the same strain, after relaxing from the downward state", "methods_and_checks": ["Each is a shorted, periodic stack at 0 K, relaxed in r²SCAN+rVV10 in VASP from one domain, with interfaces that the learned potential PET-MAD proposed. The other methods are single points on that structure. The electrodes are strained onto the film, by amounts and in cells that can differ between members. An alloy is one ordered arrangement. A stack with an electrode of pure Fe, Co or Ni has collinear spin, and any other has no spin, even if it's magnetic. The barriers' changes on switching also miss our mark. Eight are a mean of 0.7 eV (130%) from measured ones, which is worse than guessing no change. SrRuO₃'s screening length on BaTiO₃ is 2.1 and 3.4 times two measured ones. An electrode twice as thick moved two stacks' changes by 0.05 eV (14 and 10%). Faces of nearly the same energy can have very different barriers, and the search can miss a lower one. Between HfO₂, Hf₀.₅Zr₀.₅O₂ and ZrO₂ on one electrode, beyond the usual shift between those films, 30% of the barriers differed by over 0.25 eV (14% of their mean), and the worst by 2.5 eV, which can reverse the change on switching. So such a difference may come from the face that was found, and not from the film or electrode."], "members": [{"member": "Ir(111)", "note": "Its cell has 45 Å², with an electrode strained by up to 2%.", "r²SCAN+rVV10": 0.79}, {"member": "Pt(111)", "note": "Its cell has 45 Å², with an electrode strained by up to 3%. The film is reconstructed at the face that the polarisation points towards, which can move a barrier by several tenths of an eV. It has doubts on a distorted electrode and the k-mesh.", "r²SCAN+rVV10": 0.73}, {"member": "Rh(111)", "note": "Its cell has 45 Å², with an electrode strained by up to 3%. The film is reconstructed at the face that the polarisation points towards, which can move a barrier by several tenths of an eV. It has doubts on the k-mesh.", "r²SCAN+rVV10": 0.83}, {"member": "Ru(0001)", "note": "Its cell has 45 Å², with an electrode strained by up to 3%.", "r²SCAN+rVV10": 0.9}]}, {"quantity": "the top electrode's electron barrier with the polarisation pointing away from it, less that with it pointing towards it, in eV", "methods_and_checks": ["Each is a shorted, periodic stack at 0 K, relaxed in r²SCAN+rVV10 in VASP from one domain, with interfaces that the learned potential PET-MAD proposed. The other methods are single points on that structure. The electrodes are strained onto the film, by amounts and in cells that can differ between members. An alloy is one ordered arrangement. A stack with an electrode of pure Fe, Co or Ni has collinear spin, and any other has no spin, even if it's magnetic. A barrier is the distance from the Fermi level to the film's band edge, extrapolated to its outermost cations along the straight line of the electrostatic potential at its middle's atoms, whose slope is the field. In a polar (001) fluorite that line is fitted with a tail from each face, which falls to 31% a plane, so its field is the one that the middle would have without the faces' distortions. A cubic electrode on a perovskite starts from one registry in both polarities, and otherwise each polarity has its own lowest interfaces. A change in their bonding can outweigh the imperfect screening, and reverse the sign. The barriers' changes on switching also miss our mark. Eight are a mean of 0.7 eV (130%) from measured ones, which is worse than guessing no change. SrRuO₃'s screening length on BaTiO₃ is 2.1 and 3.4 times two measured ones. An electrode twice as thick moved two stacks' changes by 0.05 eV (14 and 10%). Faces of nearly the same energy can have very different barriers, and the search can miss a lower one. Between HfO₂, Hf₀.₅Zr₀.₅O₂ and ZrO₂ on one electrode, beyond the usual shift between those films, 30% of the barriers differed by over 0.25 eV (14% of their mean), and the worst by 2.5 eV, which can reverse the change on switching. So such a difference may come from the face that was found, and not from the film or electrode."], "members": [{"member": "Ir(111)", "note": "Its cell has 45 Å², with an electrode strained by up to 2%.", "r²SCAN+rVV10": 0.28, "PBEsol": 0.24, "LDA": 0.24, "RPBE": 0.24, "TASK": 0.32}, {"member": "Pt(111)", "note": "Its cell has 45 Å², with an electrode strained by up to 3%. The film is reconstructed at the face that the polarisation points towards, which can move a barrier by several tenths of an eV. It has doubts on a distorted electrode and the k-mesh.", "r²SCAN+rVV10": -0.39, "PBEsol": -0.36, "LDA": -0.36, "RPBE": -0.36, "TASK": -0.44}, {"member": "Rh(111)", "note": "Its cell has 45 Å², with an electrode strained by up to 3%. The film is reconstructed at the face that the polarisation points towards, which can move a barrier by several tenths of an eV. It has doubts on the k-mesh.", "r²SCAN+rVV10": -0.19, "PBEsol": -0.18, "LDA": -0.18, "RPBE": -0.18, "TASK": -0.2}, {"member": "Ru(0001)", "note": "Its cell has 45 Å², with an electrode strained by up to 3%.", "r²SCAN+rVV10": -0.11, "PBEsol": -0.12, "LDA": -0.11, "RPBE": -0.12, "TASK": -0.11}], "agreement": {"margin": 0.05, "all methods": {"on_each_member's_sign": {"agree": 4, "disagree": 0}, "on_each_pair's_order": {"agree": 6, "disagree": 0}}, "PBEsol against r²SCAN+rVV10": {"on_each_member's_sign": {"agree": 4, "disagree": 0}, "on_each_pair's_order": {"agree": 6, "disagree": 0}, "mean_difference": -0.0025, "mean_absolute_difference_as_percent_of_the_mean_size": 9.3, "mean_absolute_difference_in_changes_between_members_as_percent_of_their_mean_size": 11.0}, "LDA against r²SCAN+rVV10": {"on_each_member's_sign": {"agree": 4, "disagree": 0}, "on_each_pair's_order": {"agree": 6, "disagree": 0}, "mean_difference": 0.0, "mean_absolute_difference_as_percent_of_the_mean_size": 8.2, "mean_absolute_difference_in_changes_between_members_as_percent_of_their_mean_size": 10.5}, "RPBE against r²SCAN+rVV10": {"on_each_member's_sign": {"agree": 4, "disagree": 0}, "on_each_pair's_order": {"agree": 6, "disagree": 0}, "mean_difference": -0.0025, "mean_absolute_difference_as_percent_of_the_mean_size": 9.3, "mean_absolute_difference_in_changes_between_members_as_percent_of_their_mean_size": 11.0}, "TASK against r²SCAN+rVV10": {"on_each_member's_sign": {"agree": 4, "disagree": 0}, "on_each_pair's_order": {"agree": 6, "disagree": 0}, "mean_difference": -0.005, "mean_absolute_difference_as_percent_of_the_mean_size": 10.3, "mean_absolute_difference_in_changes_between_members_as_percent_of_their_mean_size": 13.4}}}, {"quantity": "the top electrode's effective screening length, in Å", "methods_and_checks": ["Each is a shorted, periodic stack at 0 K, relaxed in r²SCAN+rVV10 in VASP from one domain, with interfaces that the learned potential PET-MAD proposed. The other methods are single points on that structure. The electrodes are strained onto the film, by amounts and in cells that can differ between members. An alloy is one ordered arrangement. A stack with an electrode of pure Fe, Co or Ni has collinear spin, and any other has no spin, even if it's magnetic. A barrier is the distance from the Fermi level to the film's band edge, extrapolated to its outermost cations along the straight line of the electrostatic potential at its middle's atoms, whose slope is the field. In a polar (001) fluorite that line is fitted with a tail from each face, which falls to 31% a plane, so its field is the one that the middle would have without the faces' distortions. The effective screening length is ε₀ times the barrier's change on switching, over the displacement field's. A cubic electrode on a perovskite starts from one registry in both polarities, and otherwise each polarity has its own lowest interfaces. A change in their bonding can outweigh the imperfect screening, and reverse the sign. The barriers' changes on switching also miss our mark. Eight are a mean of 0.7 eV (130%) from measured ones, which is worse than guessing no change. SrRuO₃'s screening length on BaTiO₃ is 2.1 and 3.4 times two measured ones. An electrode twice as thick moved two stacks' changes by 0.05 eV (14 and 10%). Faces of nearly the same energy can have very different barriers, and the search can miss a lower one. Between HfO₂, Hf₀.₅Zr₀.₅O₂ and ZrO₂ on one electrode, beyond the usual shift between those films, 30% of the barriers differed by over 0.25 eV (14% of their mean), and the worst by 2.5 eV, which can reverse the change on switching. So such a difference may come from the face that was found, and not from the film or electrode."], "members": [{"member": "Ir(111)", "note": "Its cell has 45 Å², with an electrode strained by up to 2%.", "r²SCAN+rVV10": 0.039}, {"member": "Pt(111)", "note": "Its cell has 45 Å², with an electrode strained by up to 3%. The film is reconstructed at the face that the polarisation points towards, which can move a barrier by several tenths of an eV. It has doubts on a distorted electrode and the k-mesh.", "r²SCAN+rVV10": -0.05}, {"member": "Rh(111)", "note": "Its cell has 45 Å², with an electrode strained by up to 3%. The film is reconstructed at the face that the polarisation points towards, which can move a barrier by several tenths of an eV. It has doubts on the k-mesh.", "r²SCAN+rVV10": -0.024}, {"member": "Ru(0001)", "note": "Its cell has 45 Å², with an electrode strained by up to 3%.", "r²SCAN+rVV10": -0.015}]}, {"quantity": "the built-in voltage, as the top's electron barrier less the bottom's at no displacement field, in V", "methods_and_checks": ["Each is a shorted, periodic stack at 0 K, relaxed in r²SCAN+rVV10 in VASP from one domain, with interfaces that the learned potential PET-MAD proposed. The other methods are single points on that structure. The electrodes are strained onto the film, by amounts and in cells that can differ between members. An alloy is one ordered arrangement. A stack with an electrode of pure Fe, Co or Ni has collinear spin, and any other has no spin, even if it's magnetic. A barrier is the distance from the Fermi level to the film's band edge, extrapolated to its outermost cations along the straight line of the electrostatic potential at its middle's atoms, whose slope is the field. In a polar (001) fluorite that line is fitted with a tail from each face, which falls to 31% a plane, so its field is the one that the middle would have without the faces' distortions. The four built-in voltages that we checked against measurements were a mean of 1.3 V (about 190%) off, and two had the wrong sign. Faces of nearly the same energy can have very different barriers, and the search can miss a lower one. Between HfO₂, Hf₀.₅Zr₀.₅O₂ and ZrO₂ on one electrode, beyond the usual shift between those films, 30% of the barriers differed by over 0.25 eV (14% of their mean), and the worst by 2.5 eV, which can reverse the change on switching. So such a difference may come from the face that was found, and not from the film or electrode."], "members": [{"member": "Ir(111)", "note": "Its cell has 45 Å², with an electrode strained by up to 2%.", "r²SCAN+rVV10": 0.54, "PBEsol": 0.47, "LDA": 0.48, "RPBE": 0.48, "TASK": 0.63}, {"member": "Pt(111)", "note": "Its cell has 45 Å², with an electrode strained by up to 3%. The film is reconstructed at the face that the polarisation points towards, which can move a barrier by several tenths of an eV. It has doubts on a distorted electrode and the k-mesh.", "r²SCAN+rVV10": 0.82, "PBEsol": 0.73, "LDA": 0.73, "RPBE": 0.75, "TASK": 0.93}, {"member": "Rh(111)", "note": "Its cell has 45 Å², with an electrode strained by up to 3%. The film is reconstructed at the face that the polarisation points towards, which can move a barrier by several tenths of an eV. It has doubts on the k-mesh.", "r²SCAN+rVV10": 0.51, "PBEsol": 0.44, "LDA": 0.44, "RPBE": 0.45, "TASK": 0.58}, {"member": "Ru(0001)", "note": "Its cell has 45 Å², with an electrode strained by up to 3%.", "r²SCAN+rVV10": 0.38, "PBEsol": 0.33, "LDA": 0.33, "RPBE": 0.34, "TASK": 0.44}], "agreement": {"margin": 0.05, "all methods": {"on_each_member's_sign": {"agree": 4, "disagree": 0}, "on_each_pair's_order": {"agree": 5, "disagree": 0, "too_close_to_tell": 1}}, "PBEsol against r²SCAN+rVV10": {"on_each_member's_sign": {"agree": 4, "disagree": 0}, "on_each_pair's_order": {"agree": 5, "disagree": 0, "too_close_to_tell": 1}, "mean_difference": -0.07, "mean_absolute_difference_as_percent_of_the_mean_size": 12.4, "mean_absolute_difference_in_changes_between_members_as_percent_of_their_mean_size": 8.9}, "LDA against r²SCAN+rVV10": {"on_each_member's_sign": {"agree": 4, "disagree": 0}, "on_each_pair's_order": {"agree": 5, "disagree": 0, "too_close_to_tell": 1}, "mean_difference": -0.0675, "mean_absolute_difference_as_percent_of_the_mean_size": 12.0, "mean_absolute_difference_in_changes_between_members_as_percent_of_their_mean_size": 9.6}, "RPBE against r²SCAN+rVV10": {"on_each_member's_sign": {"agree": 4, "disagree": 0}, "on_each_pair's_order": {"agree": 5, "disagree": 0, "too_close_to_tell": 1}, "mean_difference": -0.0575, "mean_absolute_difference_as_percent_of_the_mean_size": 10.2, "mean_absolute_difference_in_changes_between_members_as_percent_of_their_mean_size": 6.7}, "TASK against r²SCAN+rVV10": {"on_each_member's_sign": {"agree": 4, "disagree": 0}, "on_each_pair's_order": {"agree": 5, "disagree": 0, "too_close_to_tell": 1}, "mean_difference": 0.0825, "mean_absolute_difference_as_percent_of_the_mean_size": 14.7, "mean_absolute_difference_in_changes_between_members_as_percent_of_their_mean_size": 12.6}}}, {"quantity": "the energy polarised upwards less downwards, in J/m²", "methods_and_checks": ["Each is a shorted, periodic stack at 0 K, relaxed in r²SCAN+rVV10 in VASP from one domain, with interfaces that the learned potential PET-MAD proposed. The other methods are single points on that structure. The electrodes are strained onto the film, by amounts and in cells that can differ between members. An alloy is one ordered arrangement. A stack with an electrode of pure Fe, Co or Ni has collinear spin, and any other has no spin, even if it's magnetic. These energies have no measured values to be checked against. Faces of nearly the same energy can have very different barriers, and the search can miss a lower one. Between HfO₂, Hf₀.₅Zr₀.₅O₂ and ZrO₂ on one electrode, beyond the usual shift between those films, 30% of the barriers differed by over 0.25 eV (14% of their mean), and the worst by 2.5 eV, which can reverse the change on switching. So such a difference may come from the face that was found, and not from the film or electrode."], "members": [{"member": "Ir(111)", "note": "Its cell has 45 Å², with an electrode strained by up to 2%.", "r²SCAN+rVV10": -0.62, "PBEsol": -0.54, "LDA": -0.57, "RPBE": -0.42}, {"member": "Pt(111)", "note": "Its cell has 45 Å², with an electrode strained by up to 3%. The film is reconstructed at the face that the polarisation points towards, which can move a barrier by several tenths of an eV. It has doubts on a distorted electrode and the k-mesh.", "r²SCAN+rVV10": -0.67, "PBEsol": -0.57, "LDA": -0.58, "RPBE": -0.54}, {"member": "Rh(111)", "note": "Its cell has 45 Å², with an electrode strained by up to 3%. The film is reconstructed at the face that the polarisation points towards, which can move a barrier by several tenths of an eV. It has doubts on the k-mesh.", "r²SCAN+rVV10": -0.52, "PBEsol": -0.45, "LDA": -0.46, "RPBE": -0.38}, {"member": "Ru(0001)", "note": "Its cell has 45 Å², with an electrode strained by up to 3%.", "r²SCAN+rVV10": -0.53, "PBEsol": -0.51, "LDA": -0.52, "RPBE": -0.46}], "agreement": {"margin": 0.03, "all methods": {"on_each_member's_sign": {"agree": 4, "disagree": 0}, "on_each_pair's_order": {"agree": 3, "disagree": 1, "too_close_to_tell": 2}}, "PBEsol against r²SCAN+rVV10": {"on_each_member's_sign": {"agree": 4, "disagree": 0}, "on_each_pair's_order": {"agree": 3, "disagree": 0, "too_close_to_tell": 3}, "mean_difference": 0.0675, "mean_absolute_difference_as_percent_of_the_mean_size": 11.5, "mean_absolute_difference_in_changes_between_members_as_percent_of_their_mean_size": 46.3}, "LDA against r²SCAN+rVV10": {"on_each_member's_sign": {"agree": 4, "disagree": 0}, "on_each_pair's_order": {"agree": 4, "disagree": 0, "too_close_to_tell": 2}, "mean_difference": 0.0525, "mean_absolute_difference_as_percent_of_the_mean_size": 9.0, "mean_absolute_difference_in_changes_between_members_as_percent_of_their_mean_size": 46.3}, "RPBE against r²SCAN+rVV10": {"on_each_member's_sign": {"agree": 4, "disagree": 0}, "on_each_pair's_order": {"agree": 4, "disagree": 1, "too_close_to_tell": 1}, "mean_difference": 0.135, "mean_absolute_difference_as_percent_of_the_mean_size": 23.1, "mean_absolute_difference_in_changes_between_members_as_percent_of_their_mean_size": 74.1}}}, {"quantity": "the energy of the change, with the film polarised upwards, in eV for each atom or OH added, removed or replaced, against the gases' molecules", "methods_and_checks": ["Each is a shorted, periodic stack at 0 K, relaxed in r²SCAN+rVV10 in VASP from one domain, with interfaces that the learned potential PET-MAD proposed. The other methods are single points on that structure. The electrodes are strained onto the film, by amounts and in cells that can differ between members. An alloy is one ordered arrangement. A stack with an electrode of pure Fe, Co or Ni has collinear spin, and any other has no spin, even if it's magnetic. These energies have no measured values to be checked against. Faces of nearly the same energy can have very different barriers, and the search can miss a lower one. Between HfO₂, Hf₀.₅Zr₀.₅O₂ and ZrO₂ on one electrode, beyond the usual shift between those films, 30% of the barriers differed by over 0.25 eV (14% of their mean), and the worst by 2.5 eV, which can reverse the change on switching. So such a difference may come from the face that was found, and not from the film or electrode."], "members": [{"member": "Ir(111)", "note": "Its cell has 45 Å², with an electrode strained by up to 2%.", "r²SCAN+rVV10": -2.27, "PBEsol": -2.08, "LDA": -2.46, "RPBE": -1.66}, {"member": "Pt(111)", "note": "Its cell has 45 Å², with an electrode strained by up to 3%. The film is reconstructed at the face that the polarisation points towards, which can move a barrier by several tenths of an eV. It has doubts on a distorted electrode and the k-mesh.", "r²SCAN+rVV10": -1.72, "PBEsol": -1.55, "LDA": -1.94, "RPBE": -1.06}, {"member": "Rh(111)", "note": "Its cell has 45 Å², with an electrode strained by up to 3%. The film is reconstructed at the face that the polarisation points towards, which can move a barrier by several tenths of an eV. It has doubts on the k-mesh.", "r²SCAN+rVV10": -2.61, "PBEsol": -2.32, "LDA": -2.73, "RPBE": -1.77}, {"member": "Ru(0001)", "note": "Its cell has 45 Å², with an electrode strained by up to 3%.", "r²SCAN+rVV10": -3.28, "PBEsol": -3.03, "LDA": -3.44, "RPBE": -2.56}], "agreement": {"margin": 0.05, "all methods": {"on_each_member's_sign": {"agree": 4, "disagree": 0}, "on_each_pair's_order": {"agree": 6, "disagree": 0}}, "PBEsol against r²SCAN+rVV10": {"on_each_member's_sign": {"agree": 4, "disagree": 0}, "on_each_pair's_order": {"agree": 6, "disagree": 0}, "mean_difference": 0.225, "mean_absolute_difference_as_percent_of_the_mean_size": 9.1, "mean_absolute_difference_in_changes_between_members_as_percent_of_their_mean_size": 8.4}, "LDA against r²SCAN+rVV10": {"on_each_member's_sign": {"agree": 4, "disagree": 0}, "on_each_pair's_order": {"agree": 6, "disagree": 0}, "mean_difference": -0.173, "mean_absolute_difference_as_percent_of_the_mean_size": 7.0, "mean_absolute_difference_in_changes_between_members_as_percent_of_their_mean_size": 6.6}, "RPBE against r²SCAN+rVV10": {"on_each_member's_sign": {"agree": 4, "disagree": 0}, "on_each_pair's_order": {"agree": 6, "disagree": 0}, "mean_difference": 0.707, "mean_absolute_difference_as_percent_of_the_mean_size": 28.6, "mean_absolute_difference_in_changes_between_members_as_percent_of_their_mean_size": 14.9}}}, {"quantity": "the energy of the change, with the film polarised downwards, in eV for each atom or OH added, removed or replaced, against the gases' molecules", "methods_and_checks": ["Each is a shorted, periodic stack at 0 K, relaxed in r²SCAN+rVV10 in VASP from one domain, with interfaces that the learned potential PET-MAD proposed. The other methods are single points on that structure. The electrodes are strained onto the film, by amounts and in cells that can differ between members. An alloy is one ordered arrangement. A stack with an electrode of pure Fe, Co or Ni has collinear spin, and any other has no spin, even if it's magnetic. These energies have no measured values to be checked against. Faces of nearly the same energy can have very different barriers, and the search can miss a lower one. Between HfO₂, Hf₀.₅Zr₀.₅O₂ and ZrO₂ on one electrode, beyond the usual shift between those films, 30% of the barriers differed by over 0.25 eV (14% of their mean), and the worst by 2.5 eV, which can reverse the change on switching. So such a difference may come from the face that was found, and not from the film or electrode."], "members": [{"member": "Ir(111)", "note": "Its cell has 45 Å², with an electrode strained by up to 2%.", "r²SCAN+rVV10": -1.39, "PBEsol": -1.31, "LDA": -1.66, "RPBE": -1.06}, {"member": "Pt(111)", "note": "Its cell has 45 Å², with an electrode strained by up to 3%. The film is reconstructed at the face that the polarisation points towards, which can move a barrier by several tenths of an eV. It has doubts on a distorted electrode and the k-mesh.", "r²SCAN+rVV10": -0.77, "PBEsol": -0.74, "LDA": -1.11, "RPBE": -0.3}, {"member": "Rh(111)", "note": "Its cell has 45 Å², with an electrode strained by up to 3%. The film is reconstructed at the face that the polarisation points towards, which can move a barrier by several tenths of an eV. It has doubts on the k-mesh.", "r²SCAN+rVV10": -1.88, "PBEsol": -1.68, "LDA": -2.08, "RPBE": -1.24}, {"member": "Ru(0001)", "note": "Its cell has 45 Å², with an electrode strained by up to 3%.", "r²SCAN+rVV10": -2.53, "PBEsol": -2.32, "LDA": -2.71, "RPBE": -1.9}], "agreement": {"margin": 0.05, "all methods": {"on_each_member's_sign": {"agree": 4, "disagree": 0}, "on_each_pair's_order": {"agree": 6, "disagree": 0}}, "PBEsol against r²SCAN+rVV10": {"on_each_member's_sign": {"agree": 4, "disagree": 0}, "on_each_pair's_order": {"agree": 6, "disagree": 0}, "mean_difference": 0.13, "mean_absolute_difference_as_percent_of_the_mean_size": 7.9, "mean_absolute_difference_in_changes_between_members_as_percent_of_their_mean_size": 11.4}, "LDA against r²SCAN+rVV10": {"on_each_member's_sign": {"agree": 4, "disagree": 0}, "on_each_pair's_order": {"agree": 6, "disagree": 0}, "mean_difference": -0.248, "mean_absolute_difference_as_percent_of_the_mean_size": 15.1, "mean_absolute_difference_in_changes_between_members_as_percent_of_their_mean_size": 9.5}, "RPBE against r²SCAN+rVV10": {"on_each_member's_sign": {"agree": 4, "disagree": 0}, "on_each_pair's_order": {"agree": 6, "disagree": 0}, "mean_difference": 0.517, "mean_absolute_difference_as_percent_of_the_mean_size": 31.5, "mean_absolute_difference_in_changes_between_members_as_percent_of_their_mean_size": 18.9}}}]}